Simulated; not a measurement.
{"material": "amorphous Sc₀.₆Mg₀.₄O₁.₃ on 4H-SiC", "family": "amorphous insulators on GaN and silicon carbide", "design": {"channel": "4H-SiC", "host": "Sc", "guest": "Mg", "share": 0.4, "nitrogen": 0}, "what": "one cell of amorphous Sc₀.₆Mg₀.₄O₁.₃", "formula": "Mg20Sc30O65", "method": "Quenched from the melt with the learned potential PET-MAD, which also gave the vibrations, and relaxed with its cell in r²SCAN (our DFT code). The gap with vibrations is from one snapshot, so its difference from the gap at rest is noisy. A gap is at Γ. It passes over one filled level for every 20 anions, and up to as many empty ones that are spread over fewer than ten atoms. The optical permittivity is from r²SCAN in VASP.", "check_against_measurements": {"summary": "Barriers for holes were compared with 18 photoemission values from three groups, mostly of simple oxides on GaN. A change of insulator within one group's values was 0.63 eV off, against 1.03 eV for predicting no change, but among the metal oxides alone it was hardly better than predicting no change. Barriers for electrons failed the same check (1.6 eV off, no better than no change), and oxynitrides, the interface's own dipole and the other properties are unchecked.", "properties": {"barrier for holes": {"bar": "missed, with an error in a change of 0.63 eV, where 0.5 was allowed and predicting no change gives 1.03", "least_change_taken_as_resolved": "0.65 eV"}}, "failed": {"barrier for electrons": "an error in a change of 1.63 eV, against a bar of 0.50 and 1.60 for predicting no change"}}, "known_limit": "Against 12 measured cases on GaN and SiC, ten of this method's conduction edges were within about 0.8 eV, as often high as low. MgO's was about 3 eV too low, and that of an oxide of Al and Ti 1.5 eV too high. So a change in the barrier for electrons between insulators was no better than predicting none.", "caveats": ["By our own rule, a cell is partly crystallised if its cations' strongest Bragg peak is over half a perfect crystal's. Glassy ones have 0.15 to 0.4 of it, and some lie between.", "The hybrid's gaps of these glasses can miss those of real films by about 2 eV either way. Silica's is 9.9 eV against a measured 8.9 (Afanas'ev and Stesmans, 2000), and MgO's barriers on GaN are 2.3 eV for holes and 0.1 for electrons, against a measured 1.2 and 2.8 (Supardan and colleagues, 2019)."], "quench_ps": 14.1, "partly_crystallised": true, "density_g_cm3": 3.446, "optical_permittivity_zz": 3.689, "gap_ev": {"r2scan": 4.371, "hse06": 5.421, "dielectric_dependent_pbe0": 6.356, "dielectric_dependent_pbe0_with_vibrations": 6.096}, "cations": {"Mg": {"anions_around": 5.15, "median_bond_angstrom": 2.052}, "Sc": {"anions_around": 5.733, "median_bond_angstrom": 2.1}}, "largest_force_left_ev_angstrom": 0.026, "structure_from_learned_potential": {"lattice_angstrom": [[11.142, 0.0, 0.0], [0.0, 11.142, 0.0], [0.0, 0.0, 11.142]], "sites_fractional": [["O", 0.5021, 0.4574, 0.7879], ["Sc", 0.7921, 0.6119, 0.3206], ["Sc", 0.9108, 0.1368, 0.0493], ["O", 0.046, 0.1933, 0.1559], ["Sc", 0.9458, 0.4178, 0.986], ["O", 0.3247, 0.5472, 0.1985], ["Sc", 0.5811, 0.8745, 0.6788], ["Mg", 0.3587, 0.7301, 0.5758], ["O", 0.4581, 0.3826, 0.0766], ["O", 0.2995, 0.7106, 0.7559], ["O", 0.3828, 0.8488, 0.3903], ["O", 0.2816, 0.5111, 0.9492], ["O", 0.8365, 0.0075, 0.2618], ["O", 0.5466, 0.4107, 0.5465], ["O", 0.0619, 0.6367, 0.806], ["Sc", 0.0564, 0.3382, 0.2701], ["Sc", 0.2211, 0.5492, 0.7837], ["O", 0.0137, 0.9715, 0.0939], ["O", 0.9614, 0.5844, 0.3471], ["Sc", 0.5204, 0.8166, 0.0535], ["Sc", 0.8879, 0.2488, 0.4564], ["Mg", 0.2892, 0.652, 0.0501], ["Sc", 0.6964, 0.1172, 0.615], ["Sc", 0.8342, 0.9402, 0.4292], ["Mg", 0.7467, 0.3361, 0.1878], ["O", 0.1016, 0.9274, 0.726], ["Mg", 0.5445, 0.2605, 0.4341], ["Mg", 0.191, 0.2217, 0.812], ["Mg", 0.2482, 0.41, 0.0942], ["Sc", 0.4401, 0.3391, 0.656], ["O", 0.4595, 0.9017, 0.9043], ["O", 0.2275, 0.0359, 0.5013], ["O", 0.86, 0.5675, 0.9446], ["O", 0.122, 0.5145, 0.6231], ["O", 0.6318, 0.2087, 0.2066], ["Mg", 0.1815, 0.8736, 0.1126], ["O", 0.5149, 0.1745, 0.6044], ["O", 0.5563, 0.7214, 0.5558], ["O", 0.3564, 0.5876, 0.4557], ["Sc", 0.0912, 0.6118, 0.4682], ["O", 0.7552, 0.2429, 0.74], ["Mg", 0.7227, 0.4, 0.5903], ["O", 0.7133, 0.2453, 0.4835], ["O", 0.1621, 0.7245, 0.3049], ["Mg", 0.349, 0.6949, 0.2984], ["O", 0.0075, 0.3861, 0.8279], ["O", 0.2069, 0.002, 0.249], ["O", 0.9844, 0.1339, 0.8865], ["Sc", 0.1419, 0.3449, 0.5684], ["Mg", 0.0233, 0.0445, 0.2695], ["Mg", 0.862, 0.8776, 0.1049], ["Mg", 0.9846, 0.6972, 0.9437], ["O", 0.2523, 0.2577, 0.9749], ["O", 0.9244, 0.3655, 0.5883], ["O", 0.9386, 0.6764, 0.5944], ["Sc", 0.1904, 0.8748, 0.4082], ["O", 0.6576, 0.9516, 0.5231], ["Mg", 0.4083, 0.0786, 0.9268], ["Sc", 0.2109, 0.1338, 0.0949], ["O", 0.553, 0.6342, 0.019], ["O", 0.2578, 0.2863, 0.2324], ["Sc", 0.3708, 0.0686, 0.6037], ["Sc", 0.0445, 0.9669, 0.8956], ["O", 0.6697, 0.0135, 0.7723], ["O", 0.4292, 0.1315, 0.3509], ["Sc", 0.3999, 0.9801, 0.2555], ["Mg", 0.9336, 0.2473, 0.7437], ["O", 0.3104, 0.2983, 0.5041], ["O", 0.0903, 0.1985, 0.6686], ["O", 0.7096, 0.5112, 0.1794], ["O", 0.5141, 0.2147, 0.8916], ["O", 0.8822, 0.7057, 0.156], ["Sc", 0.4604, 0.2439, 0.1926], ["O", 0.7538, 0.0498, 0.0137], ["Mg", 0.6804, 0.0462, 0.1819], ["O", 0.18, 0.7583, 0.5414], ["Sc", 0.3204, 0.4362, 0.3674], ["O", 0.3135, 0.0868, 0.7698], ["O", 0.5671, 0.9176, 0.2262], ["Sc", 0.5776, 0.8171, 0.3926], ["O", 0.7628, 0.7743, 0.4051], ["O", 0.0682, 0.4592, 0.123], ["O", 0.4047, 0.8989, 0.6479], ["Sc", 0.9484, 0.5198, 0.7103], ["O", 0.8776, 0.0792, 0.5561], ["Sc", 0.7397, 0.6409, 0.0525], ["O", 0.8819, 0.3291, 0.2969], ["O", 0.1411, 0.442, 0.3992], ["Mg", 0.2506, 0.1703, 0.3807], ["O", 0.7246, 0.5432, 0.4678], ["Sc", 0.6826, 0.1717, 0.8863], ["O", 0.4929, 0.3928, 0.3134], ["O", 0.8197, 0.2943, 0.0244], ["O", 0.1233, 0.7187, 0.0507], ["O", 0.0168, 0.9363, 0.4224], ["O", 0.2771, 0.3654, 0.7425], ["Sc", 0.0629, 0.0465, 0.5793], ["Mg", 0.6178, 0.5855, 0.8014], ["Sc", 0.7562, 0.6746, 0.5892], ["Mg", 0.0734, 0.7604, 0.6807], ["O", 0.5435, 0.6619, 0.3009], ["Mg", 0.5407, 0.559, 0.457], ["O", 0.2171, 0.9773, 0.9644], ["O", 0.067, 0.2006, 0.4102], ["Sc", 0.4074, 0.3702, 0.9088], ["O", 0.7021, 0.8184, 0.0402], ["O", 0.6804, 0.7549, 0.7654], ["Sc", 0.0475, 0.6341, 0.1971], ["Sc", 0.3046, 0.8883, 0.8044], ["Mg", 0.7435, 0.8908, 0.8818], ["O", 0.3535, 0.8001, 0.134], ["O", 0.3951, 0.0916, 0.1059], ["Sc", 0.5178, 0.5221, 0.1748], ["O", 0.7602, 0.5327, 0.7045], ["O", 0.9112, 0.8498, 0.9117]]}, "structure_after_r2scan": {"lattice_angstrom": [[10.855, -0.006, -0.404], [-0.006, 10.973, -0.081], [-0.404, -0.081, 11.646]], "sites_fractional": [["O", 0.6033, 0.4918, 0.8675], ["Sc", 0.7729, 0.6082, 0.3084], ["Sc", 0.9317, 0.0871, 0.0426], ["O", 0.026, 0.1775, 0.1667], ["Sc", 0.9721, 0.3874, 0.9662], ["O", 0.3084, 0.5493, 0.2036], ["Sc", 0.5914, 0.8749, 0.656], ["Mg", 0.3658, 0.7212, 0.5726], ["O", 0.4302, 0.3762, 0.0885], ["O", 0.3118, 0.7107, 0.7414], ["O", 0.3862, 0.8551, 0.377], ["O", 0.2724, 0.5339, 0.9517], ["O", 0.8223, 0.0642, 0.3261], ["O", 0.5519, 0.423, 0.5902], ["O", 0.0729, 0.6359, 0.792], ["Sc", 0.0422, 0.336, 0.2608], ["Sc", 0.2405, 0.5496, 0.7778], ["O", 0.9605, 0.9394, 0.1564], ["O", 0.9495, 0.5929, 0.3392], ["Sc", 0.5156, 0.8106, 0.0595], ["Sc", 0.8605, 0.2296, 0.4266], ["Mg", 0.275, 0.6635, 0.0656], ["Sc", 0.6896, 0.1223, 0.6156], ["Sc", 0.8344, 0.9444, 0.4482], ["Mg", 0.7545, 0.323, 0.1557], ["O", 0.1213, 0.9241, 0.7159], ["Mg", 0.5031, 0.2734, 0.4742], ["Mg", 0.2088, 0.2608, 0.823], ["Mg", 0.2399, 0.4157, 0.0916], ["Sc", 0.5412, 0.341, 0.7398], ["O", 0.4517, 0.9092, 0.9258], ["O", 0.2401, 0.0376, 0.5068], ["O", 0.8599, 0.553, 0.9337], ["O", 0.1495, 0.5002, 0.6161], ["O", 0.6322, 0.2038, 0.1742], ["Mg", 0.1346, 0.8814, 0.1286], ["O", 0.5082, 0.1824, 0.628], ["O", 0.5531, 0.727, 0.5442], ["O", 0.35, 0.5886, 0.4469], ["Sc", 0.0936, 0.6174, 0.4541], ["O", 0.7404, 0.2618, 0.7318], ["Mg", 0.7348, 0.4003, 0.5703], ["O", 0.6922, 0.2435, 0.4847], ["O", 0.1501, 0.73, 0.3021], ["Mg", 0.3384, 0.6956, 0.3018], ["O", 0.023, 0.3735, 0.8045], ["O", 0.2009, 0.0085, 0.258], ["O", 0.9266, 0.1148, 0.8543], ["Sc", 0.1304, 0.3321, 0.5359], ["Mg", 0.0072, 0.0483, 0.2886], ["Mg", 0.8365, 0.8419, 0.075], ["Mg", 0.9882, 0.6839, 0.9238], ["O", 0.1643, 0.283, 0.9858], ["O", 0.9319, 0.3479, 0.5689], ["O", 0.9615, 0.6714, 0.5746], ["Sc", 0.1974, 0.8814, 0.4066], ["O", 0.6583, 0.9562, 0.5199], ["Mg", 0.4433, 0.0962, 0.9408], ["Sc", 0.1989, 0.1532, 0.1014], ["O", 0.5022, 0.6217, 0.0499], ["O", 0.2437, 0.2893, 0.2331], ["Sc", 0.3465, 0.1079, 0.6408], ["Sc", 0.0291, 0.9699, 0.8523], ["O", 0.677, 0.0119, 0.7646], ["O", 0.4332, 0.128, 0.3402], ["Sc", 0.3937, 0.9758, 0.2383], ["Mg", 0.9323, 0.2357, 0.7151], ["O", 0.3069, 0.2927, 0.4862], ["O", 0.1364, 0.1993, 0.6649], ["O", 0.6886, 0.4903, 0.1709], ["O", 0.5542, 0.2247, 0.8895], ["O", 0.8415, 0.6816, 0.1495], ["Sc", 0.4671, 0.2411, 0.2085], ["O", 0.7549, 0.0196, 0.0225], ["Mg", 0.6959, 0.0451, 0.1906], ["O", 0.1929, 0.7618, 0.5316], ["Sc", 0.3056, 0.4323, 0.3618], ["O", 0.3127, 0.0934, 0.8104], ["O", 0.5749, 0.9113, 0.2137], ["Sc", 0.5756, 0.8205, 0.3883], ["O", 0.764, 0.7761, 0.4048], ["O", 0.0506, 0.4579, 0.1233], ["O", 0.4123, 0.9243, 0.6599], ["Sc", 0.9774, 0.506, 0.6839], ["O", 0.8843, 0.0862, 0.5783], ["Sc", 0.7126, 0.5948, 0.0336], ["O", 0.8674, 0.3335, 0.2916], ["O", 0.1257, 0.4427, 0.39], ["Mg", 0.2546, 0.1568, 0.375], ["O", 0.7197, 0.5388, 0.4562], ["Sc", 0.7228, 0.1647, 0.8837], ["O", 0.4874, 0.3924, 0.3335], ["O", 0.8388, 0.2728, 0.0111], ["O", 0.1008, 0.7178, 0.0578], ["O", 0.0185, 0.9381, 0.4342], ["O", 0.3566, 0.3863, 0.7906], ["Sc", 0.0738, 0.0485, 0.5735], ["Mg", 0.723, 0.5945, 0.8018], ["Sc", 0.7738, 0.6738, 0.5685], ["Mg", 0.1019, 0.7526, 0.6679], ["O", 0.5438, 0.6586, 0.3068], ["Mg", 0.5351, 0.5502, 0.4662], ["O", 0.118, 0.011, 0.002], ["O", 0.059, 0.1957, 0.4095], ["Sc", 0.4468, 0.4603, 0.9434], ["O", 0.6824, 0.7714, 0.9878], ["O", 0.7179, 0.7594, 0.7307], ["Sc", 0.0228, 0.633, 0.1914], ["Sc", 0.3238, 0.8942, 0.796], ["Mg", 0.7397, 0.88, 0.8662], ["O", 0.3397, 0.8164, 0.1351], ["O", 0.381, 0.103, 0.1002], ["Sc", 0.5041, 0.5166, 0.1984], ["O", 0.7966, 0.5298, 0.6755], ["O", 0.9155, 0.8487, 0.9122]]}, "run_times": ["r²SCAN and HSE06 on the channel's crystal in our DFT code (8 atoms): 8 s on 16 vCPUs (Intel Xeon).", "melt, quench and vibrations of the glass with PET-MAD, 6 runs (115 atoms): 2,374 to 2,617 s each on 4 vCPUs (AMD EPYC).", "r²SCAN relaxation of the glass in our DFT code, 6 runs (115 atoms): 91 to 563 s each on 16 vCPUs (AMD EPYC, Intel Xeon).", "levels of the glass in our DFT code, once with HSE06 and twice with dielectric-dependent PBE0, 6 runs (115 atoms): 310 to 725 s each on 16 vCPUs (AMD EPYC, Intel Xeon).", "melt and quench of the insulator on the channel with PET-MAD, 10 runs (288 atoms): 724 to 2,003 s each on 16 vCPUs (AMD EPYC, Intel Xeon).", "r²SCAN relaxation of the stack in our DFT code, 10 runs (384 atoms): 183 to 628 s each on 16 vCPUs (AMD EPYC, Intel Xeon)."]}